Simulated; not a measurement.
{"formula": "La2Pt6SnSi", "space_group": "Pmmn", "property": "relaxed structure and formation energy", "method": {"name": "r²SCAN", "program": "our DFT code", "known_error": "On alloys and other crystals with few anions or none in our tests, it missed measured formation enthalpies by 0.05 eV per atom and volumes by 1.5% on average. Its competing phases and elements may have used any of our builds. Put on one zero, their energies agreed within 0.13 meV per atom in nine of ten, but about one magnetic run in fifty ended in another state."}, "notes": ["A learned potential took the relaxation's first steps, and DFT finished it. No distortion of lower symmetry was looked for, except any that an order of spins or orbitals brings, so the crystal may be unstable against one.", "The values with spin–orbit coupling rest on a further run, with no atom moved. All the others leave it out. In our tests on six compounds, our DFT code and VASP differed by 0.01 eV per atom on average in the coupling's effect on the formation energy.", "The hull is built from a list of measured and predicted phases of these elements, in the same method. Most of those were relaxed by a learned potential and then loosely by DFT, which in a few left the potential's cell as it was.", "In our tests the cohesive energies of 22 transition metals missed by 0.4 eV per atom on average, and a compound carries its elements' errors in proportion.", "The states at the Fermi level are averaged over about 0.1 eV.", "A label such as Pt1 counts that element's sites, in the structure's order.", "The formation energy is relative to double hcp La, fcc Pt, grey Sn and diamond Si.", "Our list of phases has no other structure of this formula, so none was compared.", "r²SCAN puts grey tin, the reference for Sn, about 0.1 eV per atom too far below white tin, the metal (against the real difference in Mehl et al., arXiv:2010.07168). So a metal's formation energy can be about 0.1 eV too high for each Sn atom, as our fit to measured intermetallics also finds, with a wide scatter. That changes its energy above the hull only where elemental Sn is a competing phase."], "values": {"formation_energy_eV_per_atom": -1.021, "energy_above_hull_meV_per_atom": 57, "cohesive_energy_eV_per_atom": 6.01, "band_gap_eV": 0.0, "states_at_fermi_level_per_eV_per_atom": 0.53, "unenhanced_sommerfeld_coefficient_mJ_per_K2_per_mol_of_atoms": 1.24, "density_g_per_cm3": 12.7, "volume_Å3_per_atom": 20.86, "magnetic_order": "none", "formation_energy_with_spin_orbit_eV_per_atom": -0.986, "band_gap_with_spin_orbit_eV": 0.0, "states_at_fermi_level_with_spin_orbit_per_eV_per_atom": 0.55, "dimensions_of_bonding": 3, "is_polar": false, "nearest_neighbours_Å": {"Pt–Si": 2.38, "Pt–Sn": 2.62, "La–Pt": 3.08}, "neighbours": {"La": "11 Pt at 3.08 to 3.49 Å, 2 Si at 3.54 Å and 2 Sn at 3.55 Å", "Pt1": "1 Si at 2.44 Å, 1 Sn at 2.67 Å, 4 Pt (2 at 2.72 and 2 at 2.75 Å) and 3 La (2 at 3.14 and 1 at 3.21 Å)", "Pt2": "1 Si at 2.47 Å, 6 Pt at 2.72 to 2.81 Å, 1 Sn at 2.78 Å and 4 La (2 at 3.46 and 2 at 3.49 Å)", "Pt3": "1 Si at 2.38 Å, 1 Sn at 2.62 Å, 2 Pt at 2.71 and 2.88 Å and 4 La (2 at 3.08 and 2 at 3.44 Å)", "Sn": "6 Pt (2 at 2.62, 2 at 2.67 and 2 at 2.78 Å) and 4 La at 3.55 Å", "Si": "6 Pt (2 at 2.38, 2 at 2.44 and 2 at 2.47 Å)"}, "lowest_mixture_of_other_formulas": [{"formula": "LaPt3Si", "space_group": "P4mm", "share_of_atoms": 0.4, "formation_energy_eV_per_atom": -1.175, "structure_is_from": "the Materials Project"}, {"formula": "La3Pt8Sn3", "space_group": "C2/m", "share_of_atoms": 0.28, "formation_energy_eV_per_atom": -1.008, "structure_is_by_analogy": true}, {"formula": "La2Pt8Si", "space_group": "Amm2", "share_of_atoms": 0.22, "formation_energy_eV_per_atom": -1.033, "structure_is_from": "OQMD"}, {"formula": "LaPt2Sn2", "space_group": "P2_1/c", "share_of_atoms": 0.1, "formation_energy_eV_per_atom": -0.991, "structure_is_by_analogy": true}], "energy_above_that_mixture_meV_per_atom": 57}, "structure": {"origin_choice": 2, "cell": {"a": 5.585, "b": 8.699, "c": 8.588}, "sites": [["La", "4e", 0.25, 0.0027, 0.2297], ["Pt", "4e", 0.25, 0.5025, 0.6034], ["Pt", "4f", 0.0016, 0.25, 0.5], ["Pt", "4f", 0.5075, 0.25, 0.0353], ["Sn", "2a", 0.25, 0.25, 0.7799], ["Si", "2b", 0.25, 0.75, 0.7361]], "relaxed_in": "r²SCAN", "before_relaxation": {"source": "a calculated one from the Alexandria database", "space_group": "Pmmn", "origin_choice": 2, "cell": {"a": 5.622, "b": 8.728, "c": 8.646}, "sites": [["La", "4e", 0.25, 0.0033, 0.2308], ["Pt", "4e", 0.25, 0.5023, 0.6031], ["Pt", "4f", 0.0017, 0.25, 0.5], ["Pt", "4f", 0.5069, 0.25, 0.0365], ["Sn", "2a", 0.25, 0.25, 0.7813], ["Si", "2b", 0.25, 0.75, 0.7367]]}}, "notes_on_the_results": {"notes": ["No lower state came from starting with parallel or opposed spins."]}, "run_times": {"relaxation_and_ground_state": ["The learned potential PET-MAD, first guess at the structure, which DFT may not use (20 atoms): 13 s on 4 vCPUs (AMD EPYC).", "Our DFT code, r²SCAN single point, 3 runs (20 atoms): from 19 s (24 k-points, spin-polarised) to 52 s (72 k-points, light settings) on 4 vCPUs, summing to 2.0 min.", "Our DFT code, r²SCAN single point, 10 runs: from 20 s (20 atoms, 72 k-points, spin-polarised, light settings) to 66 s (40 atoms, 48 k-points, spin-polarised, light settings) on 16 vCPUs (Intel Xeon), summing to 5.3 min.", "Our DFT code, r²SCAN relaxation (20 atoms, 90 k-points, 5 steps): 25 s on 16 vCPUs (Intel Xeon).", "Our DFT code, r²SCAN single point with band energies (20 atoms, 120 k-points, bands at 120 k-points): 68 s on 16 vCPUs (Intel Xeon).", "Our DFT code, r²SCAN single point with density of states (20 atoms, 54 k-points, 432-point k-mesh for the density of states): 26 s on 16 vCPUs (Intel Xeon).", "Our DFT code, r²SCAN+SOC single point with density of states (20 atoms, 54 k-points, 432-point k-mesh for the density of states): 86 s on 16 vCPUs (Intel Xeon).", "Together these used 2.5 vCPU-hours."]}}